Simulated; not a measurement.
{"formula": "CaRuAl11", "space_group": "C2/m", "property": "Bader charges", "method": {"name": "r²SCAN, with Bader's analysis of the density", "program": "our DFT code", "known_error": "In our tests on over 100 crystals, our DFT code's and VASP's mean charges of an element differed by 0.01 e in the median, and by about 0.3 e at most, in perchlorates, where our DFT code's match a calculation with all the electrons."}, "notes": ["Sites are numbered by element in the order of the structure's list, and are given only where an element's atoms differ by 0.05 e or more.", "A Bader charge is not an oxidation state: in a salt it's usually smaller, and in an alloy it also counts how the atoms share the space.", "Our own script averages the atoms' charges, and gives any maximum of the density on a bond between two like atoms of a non-metal or metalloid to those atoms.", "Electrons between the atoms, as in an electride, count as an atom's unless the density has a maximum there."], "structure": {"cell": {"a": 5.233, "b": 12.739, "c": 7.02, "beta": 111.01}, "sites": [["Ca", "2a", 0, 0, 0], ["Ru", "2d", 0, 0.5, 0.5], ["Al", "2c", 0, 0, 0.5], ["Al", "4e", 0.25, 0.25, 0], ["Al", "8j", 0.1055, 0.3916, 0.2242], ["Al", "8j", 0.187, 0.1732, 0.3603]], "relaxed_in": "r²SCAN", "starting_structure": "a calculated one from the Alexandria database"}, "values": {"mean_charges_e": {"Ca": 1.33, "Ru": -4.52, "Al": 0.29}, "charges_of_unlike_sites_e": {"Al1": 0.87, "Al2": -0.27, "Al3": 0.3, "Al4": 0.42}, "mean_basin_volumes_Å3": {"Ca": 13.8, "Ru": 35.5, "Al": 15.4}}, "ground_state": {"method": "r²SCAN", "program": "our DFT code", "energy_above_hull_meV_per_atom": 41, "magnetic_order": "none"}, "run_times": {"this_property": ["Our DFT code, r²SCAN single point with Bader charges (13 atoms, 450 k-points): 39 s on 16 vCPUs (AMD EPYC)."]}}